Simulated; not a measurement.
{"formula": "EuY3", "space_group": "Imm2", "property": "orbital make-up of the electronic states", "method": {"name": "r²SCAN, with Löwdin's projections of the states", "program": "our DFT code", "known_error": "In our tests on 61 crystals, our DFT code and VASP agreed within 0.05 eV on a centre and 1 point on a share nine times in ten, but another choice of orbitals often changes a share by 10 to 60% of itself, and typically moves a centre by 0.1 eV, or by 0.3 for an early metal's d and 0.7 for a metal's p."}, "notes": ["Our DFT code projects the states on free atoms' orbitals, made orthogonal by Löwdin's method, and our own script averages over energy, so counts and shares are approximate.", "A shell's centre is the mean energy of the middle 80% of its filled states, over all its element's atoms, and its marks are the means around their 10% and 90% points. Its count includes its share of the bonds, so a formally empty shell has one too.", "Energies are from the Fermi level, and states are counted down to −12 eV, or −17 for Eu 5d and Y 4d. A shell may have gaps between its marks, so its centre is a mean and needn't be a level. Weight in a distant band can pull a mark far out, and the centre too.", "Densities of states are of both spins, and are converged to about 5%, except beside narrow peaks and in dips. Those at the Fermi level are averaged over about 0.1 eV, so beside a steep edge they take in its tail.", "The rest of the states lies in shells that aren't named, such as most elements' outer s, or in no orbital, as between the atoms. Most metals' empty p shells aren't projected on, so their neighbours' counts and shares take in part of that weight.", "The d shells of Eu and Y are wide enough to take in part of the neighbours' states, so their weight in the filled states and at the Fermi level can be too high.", "These states are calculated without spin–orbit coupling, which would split Eu 4f.", "The remaining notes are on the crystal's structure and ground state.", "r²SCAN puts Eu's filled 4f levels too high, which narrows the gap of a compound of divalent Eu or closes it, and its volume can be 5% too small.", "r²SCAN can give a metal moments that are too large, or that the real one lacks, and can choose the wrong order."], "caution": "The crystal's structure or ground state is in some doubt; see the notes after the results.", "values": {"filled_shells": {"Eu 5d": {"electrons_per_atom": 1.8, "centre_eV": -1.08, "lower_mark_eV": -2.3, "upper_mark_eV": -0.3}, "Eu 4f": {"electrons_per_atom": 6.8, "centre_eV": -0.55, "lower_mark_eV": -0.7, "upper_mark_eV": -0.4}, "Y 4d": {"electrons_per_atom": 1.9, "centre_eV": -0.92, "lower_mark_eV": -2.0, "upper_mark_eV": -0.3}}, "states_at_the_fermi_level_per_eV_per_atom": 0.66, "mean_states_per_eV_per_atom_in_ranges_from_the_fermi_level": {"−1.5 to 0 eV": 2.3, "−0.3 to 0 eV": 0.9, "0 to 0.3 eV": 0.78, "0 to 1.5 eV": 1.43}, "shares_at_the_fermi_level_percent": {"Y 4d": 61, "Eu 5d": 16, "Eu 4f": 14, "the rest": 9}, "states_at_the_fermi_level_per_eV_per_atom_of_its_element": {"Eu 5d": 0.41, "Eu 4f": 0.38, "Y 4d": 0.53}}, "structure": {"cell": {"a": 3.687, "b": 11.792, "c": 6.419}, "sites": [["Eu", "2a", 0, 0, 0], ["Y", "2b", 0, 0.5, -0.0009], ["Y", "4d", 0, 0.2484, 0.3322]], "relaxed_in": "r²SCAN", "starting_structure": "a calculated one from the Alexandria database"}, "ground_state": {"method": "r²SCAN", "program": "our DFT code", "energy_above_hull_meV_per_atom": 26, "magnetic_order": "antiferromagnetic"}, "notes_on_the_results": {"notes": ["Within 1.5 eV of the Fermi level the density of states, per eV and atom and averaged over about 0.1 eV, is highest (7.11) at −0.60 eV. It stays above half of that from −0.72 to −0.43 eV. Within 1.5 eV of the Fermi level it is lowest (0.63) at +0.05 eV.", "The remaining notes are on the crystal's structure and ground state.", "Learned potentials relaxed some other structures of this formula and put them higher, and DFT didn't calculate them, so one may still be lower.", "In its magnetic order, a distortion shifts atoms by up to 0.03 Å, which is averaged out in the structure that is given."]}, "run_times": {"this_property": ["Our DFT code, r²SCAN single point with density of states (8 atoms, 180 k-points, 1,080-point k-mesh for the density of states, spin-polarised): 2.9 min on 16 vCPUs (Intel Xeon)."]}}